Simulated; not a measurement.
{"subject": "Diffusion of one Ir adatom on TiN(111), with a full layer of F in the places of the next N", "series": ["Adatoms on TiN(111), with a full layer of F in the places of the next N, in which the adatom changes"], "substrate": "The cell has Ti₄₈F₁₂N₃₆O₁₂ and one adatom, in 10.35 × 10.35 Å at 120°, and is 24.9 Å high. The slab was cut from the bulk crystal, with 7 atomic layers, of which 4 are Ti. The lowest 3 are held at the bulk's places. A held layer of O covers its back. Its lattice constants are r²SCAN+rVV10's. The full, ordered layer is an idealised ending. The clean slab was relaxed in each semilocal method, also from one random shake, which found nothing lower by over 0.02 eV.", "method": {"r²SCAN+rVV10": "Plane-wave PAW in the DFT code, with a cutoff of 570 eV (the middle of a smooth one), 3 × 3 k-points centred on Γ, Gaussian smearing of 0.15 eV extrapolated to zero, and a dipole correction. Sites and saddles were run without spin, unless a test of each found a lower magnetic state. Each site and saddle is converged to 0.03 eV/Å on DFT's own forces, and each saddle's DFT curvature along its path is negative or nearly zero, unless a doubt says otherwise. Forces had an SCF tolerance of 1e-6 eV an atom, which is looser than the default. Each energy had the default, and the program's search for lower electronic states.", "rev-vdW-DF2": "Converged in the same way in the same cell, with a cutoff of 510 eV. Its points began at r²SCAN+rVV10's, and it had no search of its own for other sites or paths.", "RPBE": "Converged in the same way in the same cell, with a cutoff of 510 eV. Its points began at r²SCAN+rVV10's, and it had no search of its own for other sites or paths.", "search": "The learned potential PET-MAD-S v1.6.0, corrected to this case's 8 r²SCAN+rVV10 points, proposed the structures. From 6 unlike places it found 1 site and traced 2 paths between sites. Exchange with the surface's atoms isn't covered. Every energy here is DFT's, but which sites a saddle joins, and the stability of each point in other directions, rest on that corrected potential.", "left_out": "The energies have no zero-point or thermal part, and no spin–orbit coupling. The cell is neutral, and the surface has no defects but those named."}, "known_errors": ["Against 87 measured barriers on flat faces, mostly of metals, r²SCAN+rVV10's median error is 26% (0.08 eV), more often too high than too low, which misses our mark of 20%. Between cases that share an adatom or a substrate and differ by over 0.1 eV, it has the right order in 169 of 186 pairs, with a mean error of 47% of the mean difference. The measurements have errors too, and those of different laboratories sometimes differ severalfold. Only 9 of them aren't on metals (Ge(001), Si(001), TiO2(110), graphene), and there the median error is 31% (0.09 eV), or 26% in PBEsol.", "Against 26 measured adsorption energies of metal atoms, nearly all on metals, r²SCAN+rVV10's median error is 26% (0.53 eV; always guessing the measured median gives 15%), and it binds too strongly in 21. That misses our mark of 10%.", "A harder search from other starts, begun on another potential, was made for 19 random cases of this sort (4 slower ones, on the less symmetric faces above all, had not ended, and may do worse). It changed 1 of 18 barriers by over 0.03 eV (+0.12 eV), and 3 more had a value in only one of the searches. Rearranged structures are only met by chance, and it met one over 0.1 eV below the usual search's lowest in 4 of those cases. In one its lowest site was 0.1 eV (3%) lower.", "Thicker or wider slabs of this sort weren't tried with an adatom."], "meanings": "An adsorption energy is from the clean slab and the free atom, and is negative where the atom binds. A barrier for hopping is the highest saddle on the lowest route that was found from the adatom's lowest site to a copy of it, less that site's energy. A structure counts as rearranged, and not as a site, if an atom of the slab has left its place, or if the adatom lies over 2 Å below where it would touch the slab from above (by covalent radii). The capping F isn't counted in that height, so a site may lie between the caps or under them. At a site no such F has come off the slab.", "doubts": ["Some of these results are doubtful; see the notes after them."], "energies_eV": {"adsorption energy": {"r²SCAN+rVV10": -2.86, "rev-vdW-DF2": -2.923, "RPBE": -1.748}, "adsorption energy in the rearranged structure": {"r²SCAN+rVV10": -4.814}}, "not_found": ["r²SCAN+rVV10 has no barrier for hopping in the easiest direction, as the paths that were tried lead down into a rearranged structure."], "agreement_between_methods": ["The adsorption energy spans 1.175 eV among these 3 methods, or 47% of their mean size.", "They agree on the sign of each energy that more than one of them gives."], "sites_and_saddles_in_r²SCAN+rVV10": {"lowest site": {"nearest_neighbours_A": "1 Ti at 2.26, 2 Ti at 2.44", "height_over_the_clean_slab's_outermost_atom_A": 0.65, "most_displaced_atom_of_the_slab": "F, by 1.21 Å, with its neighbours 1 Ti at 1.95, 1 Ti at 2.10 Å", "adatom's_Bader_charge_e": -0.7, "adatom's_Hirshfeld_moment_muB": 0.0, "change_in_the_work_function_eV": 0.18, "atoms_around_the_adatom_A": "Ir 0.00 0.00 0.00; Ti 1.28 0.00 -1.86; Ti -1.12 1.46 -1.60; Ti -1.12 -1.46 -1.60; F 0.07 -2.61 -0.32; F -2.57 0.00 -0.60; F 0.07 2.62 -0.32; N -0.48 0.00 -2.98; F 3.12 0.00 -0.73; Ti 1.24 2.96 -1.84; Ti 1.24 -2.96 -1.84; F -2.30 2.98 -0.72; F -2.30 -2.99 -0.72; N 2.14 -1.52 -2.99; N 2.14 1.52 -2.99"}, "rearranged structure": {"energy_over_the_lowest_site_eV": -1.954, "nearest_neighbours_A": "1 F at 1.91, 3 Ti at 2.39", "height_over_the_clean_slab's_outermost_atom_A": 0.64, "most_displaced_atom_of_the_slab": "F, by 2.55 Å, with its neighbours 1 Ir at 1.91 Å", "adatom's_Bader_charge_e": -0.59, "adatom's_Hirshfeld_moment_muB": 0.0, "change_in_the_work_function_eV": 1.11, "atoms_around_the_adatom_A": "Ir 0.00 0.00 0.00; F 0.00 0.00 1.91; Ti 0.82 1.42 -1.74; Ti -1.64 0.00 -1.74; Ti 0.82 -1.42 -1.74; F 0.01 -3.10 -0.67; F -2.69 -1.54 -0.67; F 0.01 3.10 -0.67; F 2.68 1.56 -0.67; F -2.69 1.54 -0.67; F 2.68 -1.56 -0.67; N 1.72 0.00 -2.95; N -0.86 1.49 -2.95; N -0.86 -1.48 -2.95; Ti -1.72 2.99 -1.89; Ti -1.72 -2.99 -1.89; Ti 3.45 0.00 -1.89; Ti 0.00 0.00 -4.16"}}, "clean_surface": {"work_function_eV": {"r²SCAN+rVV10": 4.28, "rev-vdW-DF2": 4.67, "RPBE": 4.54}, "top_layer's_d_band_centre_from_the_Fermi_level_eV": {"r²SCAN+rVV10": {"Ti": 0.63}}}, "free_atom": {"moment_muB": {"r²SCAN+rVV10": 3.0, "rev-vdW-DF2": 3.0, "RPBE": 3.0}}, "notes_on_the_results": {"doubts": ["The search met a structure in which the atom has gone beneath the surface, or displaced or reacted with its atoms, and which is 1.95 eV lower in r²SCAN+rVV10. So any barriers are those of a metastable adatom, and the barrier to that structure, which wasn't calculated, may be lower."]}, "run_times": ["r²SCAN+rVV10 relaxation of a clean slab (108 atoms): 615 s on 16 vCPUs (AMD EPYC).", "search for sites and paths on the learned potential PET-MAD-S v1.6.0 (109 atoms): 324 s on 8 vCPUs (Intel Xeon).", "r²SCAN+rVV10 single points that steer the search in the DFT code (109 atoms): 770 s on 16 vCPUs (AMD EPYC 9755).", "search for sites and paths on the learned potential PET-MAD-S v1.6.0, corrected to the DFT points so far, 2 runs (109 atoms): 702 to 746 s each on 8 vCPUs (AMD EPYC).", "r²SCAN+rVV10 points that settle a minimum, and its search for lower states, in the DFT code, 2 runs (109 atoms): 1,090 to 1,246 s each on 16 vCPUs (Intel Xeon).", "r²SCAN+rVV10 single point of a clean slab, with the search for lower states, in the DFT code (108 atoms): 613 s on 16 vCPUs (AMD EPYC).", "r²SCAN+rVV10 states of a free atom in the DFT code (1 atoms): 242 s on 8 vCPUs (AMD EPYC).", "rev-vdW-DF2 relaxation of a clean slab, 2 runs (108 atoms): 41 to 285 s each on 16 vCPUs (AMD EPYC).", "rev-vdW-DF2 single point of a clean slab, with the search for lower states, in the DFT code (108 atoms): 246 s on 16 vCPUs (AMD EPYC).", "rev-vdW-DF2 states of a free atom in the DFT code (1 atoms): 81 s on 8 vCPUs (AMD EPYC).", "rev-vdW-DF2 points that settle a minimum, and its search for lower states, in the DFT code (109 atoms): 487 s on 16 vCPUs (AMD EPYC).", "RPBE relaxation of a clean slab, 2 runs (108 atoms): 29 to 284 s each on 16 vCPUs (AMD EPYC).", "RPBE single point of a clean slab, with the search for lower states, in the DFT code (108 atoms): 239 s on 16 vCPUs (AMD EPYC).", "RPBE states of a free atom in the DFT code (1 atoms): 68 s on 8 vCPUs (AMD EPYC).", "RPBE points that settle a minimum, and its search for lower states, in the DFT code (109 atoms): 1,379 s on 16 vCPUs (Intel Xeon)."]}